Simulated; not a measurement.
{"formula": "In3GaN4", "space_group": "Cm", "property": "surface energy and band edges", "of": {"face": "(1 0 0)", "terminations": ["N, with N at 0.13 Å and InGa at 0.70 Å beneath it as cut", "In, with In at 0.13 Å and N at 0.74 Å beneath it as cut"]}, "method": {"name": "r²SCAN on a slab", "program": "dft"}, "notes": ["The cut breaks 9.7 In–N (2.18 Å) bonds per nm², for the two new faces together.", "The slab's two sides differ, so its energy and stress are their means, and any pair of numbers is in the order of the terminations.", "The slab is bare and stoichiometric. A learned potential (PET-OMat) chose its cut."], "caution": "Some of these results are doubtful; see the notes after them.", "structure": {"cell": {"a": 12.681, "b": 3.449, "c": 5.992, "beta": 117.93}, "sites": [["In", "2a", 0, 0, 0], ["In", "2a", 0.2441, 0, 0.9068], ["In", "2a", 0.4888, 0, 0.4893], ["Ga", "2a", 0.7457, 0, 0.4176], ["N", "2a", 0.1947, 0, 0.2137], ["N", "2a", 0.4337, 0, 0.0975], ["N", "2a", 0.6827, 0, 0.6624], ["N", "2a", 0.9213, 0, 0.5933]], "relaxed_in": "r²SCAN", "starting_structure": "an ordered model of a disordered alloy, made by putting other elements into a structure from the Materials Project or the Crystallography Open Database and relaxing it with the learned potential PET-OMat", "slab": {"atoms": 32, "thickness_A": 22.4, "surface_cell": {"a": 3.45, "b": 5.99, "gamma": 90.0}}}, "values": {"mean_surface_energy_J_per_m2": null, "ionisation_energy_eV": null, "electron_affinity_eV": null}, "ground_state": {"method": "r²SCAN", "program": "dft", "energy_above_hull_meV_per_atom": 47, "magnetic_order": "none"}, "notes_on_the_results": {"notes": ["As cut, the slab seems to have an electric field inside, from a polar cut or from charge that passes between its sides, and it wasn't relaxed. Another termination of this face needn't have one. Such a field tilts a slab's levels, and makes its energy depend on its thickness. So its figures are unreliable, and none is given as a value.", "The remaining notes are on the crystal's structure and ground state.", "Another structure of this formula, one from the Materials Project in space group P6_3mc, lies 26 meV per atom below the crystal.", "In r²SCAN, a gap as narrow as this crystal's is often half the real one, or less."], "on_the_method": {"known_error": "None applies, since it gives no value."}}, "run_times": {"this_property": ["The learned potential PET-OMat, first guess at the structure, which DFT may not use (8 atoms): 6 s on 4 vCPUs (AMD EPYC).", "The learned potential PET-OMat, screening and relaxations of candidate slabs, 4 runs (at most 128 atoms): from 57 s (1 face) to 4.7 min (14 faces) on 16 vCPUs, summing to 7.8 min.", "r²SCAN single point, 27 runs: from 13 s (16 atoms, 150 k-points) to 4.1 min (64 atoms, 72 k-points, cell with vacuum) on 16 vCPUs (AMD EPYC), summing to 33 min.", "r²SCAN single point, 6 runs: from 19 s (8 atoms, 270 k-points) to 63 s (32 atoms, 25 k-points, cell with vacuum) on 4 vCPUs, summing to 2.9 min.", "r²SCAN relaxation in a fixed cell (32 atoms, 16 k-points, cell with vacuum, 4 steps): 99 s on 4 vCPUs (Intel Xeon 6975P-C).", "r²SCAN relaxation in a fixed cell, 7 runs (cell with vacuum): from 24 s (24 atoms, 28 k-points, 5 steps) to 3.3 min (64 atoms, 36 k-points, 6 steps) on 16 vCPUs (AMD EPYC), summing to 9.0 min.", "r²SCAN single point with band energies (48 atoms, 25 k-points, bands at 20 k-points, cell with vacuum): 62 s on 16 vCPUs (AMD EPYC).", "r²SCAN single point with band energies, 2 runs (8 atoms, bands at 1 k-point): 8 s (135 k-points) and 8 s (225 k-points) on 4 vCPUs (AMD EPYC).", "HSE06 single point (8 atoms, 135 k-points): 16 s on 16 vCPUs (AMD EPYC).", "HSE06 single point, 3 runs (cell with vacuum): from 7.2 min (32 atoms, 9 k-points) to 42 min (48 atoms, 12 k-points) on 16 vCPUs (AMD EPYC), summing to 64 min.", "Together these used 31 vCPU-hours.", "These runs were for 6 cuts of its faces together."]}}